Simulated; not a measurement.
{"what": "Modifying a surface, as before an etch: OH replaced by F, on GaN(0001), with OH on three in four of the top Ga atoms and H₂O on the rest", "coverage": "1 exchange in the cell, which is 1.0 per nm², or 1/12 for each (1×1) cell of the unreconstructed face", "series": "The coverage changes, through 1, 3, 6 and 9 in the cell.", "method": "Plane-wave PAW DFT in our DFT code, with a smooth cutoff centred on 570 eV, a Γ-centred 2×2 mesh, a dipole correction, and Gaussian smearing of 0.02 eV, extrapolated to zero. Slabs and gases were relaxed in r²SCAN+rVV10. RPBE, rev-vdW-DF2 and HSE06 are single points on the r²SCAN+rVV10 structures and lattice, and of those only rev-vdW-DF2 has dispersion. The cell keeps the untreated lattice, so a modified layer can be strained. Energies have no zero-point, thermal or spin–orbit terms, and none is a barrier. Each slab's energy had a search for lower electronic states, spin-polarised ones included (a lighter one in HSE06). Each gas is the lowest of a few shapes, in each functional's own lowest spin, which needn't be the measured ground state.", "starting_surface": "Ga₄₈H₂₄N₄₈O₁₂, over 104.9 Å². The slab was cut from the bulk crystal, with 4 bilayers, and H on three in four of the back's N atoms, which fills its bands. The lowest 2 bilayers and those H are held. The top's arrangement is the lowest in DFT of several that annealing with the learned potential PET-MAD-S proposed. The slab is undoped, so the field of the crystal's spontaneous polarisation isn't screened by carriers.", "search": "Basin hopping with short anneals, on the learned potentials PET-MAD-XS and PET-MAD-S (1.6), which have no spin, tried 3,755 structures, with the added atoms on the surface, in its bonds and beneath it. The lowest structures with other added elements were also tried here, first on a learned potential. The surface's own atoms could move, but none was added or lost beyond the exchange, which fixes only the net composition. A structure didn't count if a molecule had come off (but for a hydride that hydrogen bonds hold), if two like added atoms had bonded, if one lay among the held atoms, or if it stood over 6 Å above the starting top. DFT calculated 13 of them and relaxed 11, with PET-MAD-S choosing the optimiser's steps. The lowest in this cell needn't be the real surface's form, nor one that it can reach.", "known_errors": "This surface's values haven't been checked against measurements. On elemental metals, r²SCAN+rVV10 overbound 14 measured adatoms by a mean 12% of their bonds (0.41 eV), and RPBE erred by 5%. Against nine measured enthalpies of reactions among main-group gases, the bare electronic energies were off by a mean 2% (0.16 eV) in r²SCAN+rVV10, 8% in RPBE, 5% in rev-vdW-DF2 and 2% in HSE06. Against four of tungsten's fluorides, which also lack spin–orbit coupling, r²SCAN+rVV10 overbound by a mean 7% (0.9 eV). Removal energies haven't been checked against measurements, and aren't etch rates. They can jump by several eV between coverages, with how well the hole heals. Of about 1,600 whose remaining atoms another calculation also reached, a fifth were over 10% lower with the rest in its lowest known form. RPBE's removal energies can be far below the others'. In one test each on Si, TiN and HfO₂, relaxing the slabs in RPBE at its own volume raised them by 1, 5 and 19% (up to 0.65 eV), which closed under a fifth of that difference. A second search, twice as hard and from another seed, ended over 0.05 eV a cell above or below the first in 3 of 78 plain overlayers, and in 33 of 76 rebuilt layers. Those 33 differed by a median 3% of the mean reaction energy (0.04 eV), and four by over 10%. On the same structures and one k-point, VASP differed from our DFT code by a mean 0.7% in both 173 reaction energies (0.01 eV) and 100 removal energies (0.03 eV).", "lowest_structure_in_r²SCAN+rVV10": "The added atoms lie on the surface, and break none of its back bonds.", "reaction_energies_eV (negative is downhill)": [{"reaction": "OH(surface) + HF(g) → F(surface) + H₂O(g)", "mean_from_the_starting_surface": {"r²SCAN+rVV10": -0.37, "RPBE": -0.47, "rev-vdW-DF2": -0.34, "HSE06": -0.41}, "methods_on_its_sign": "they agree"}, {"reaction": "OH(surface) + 1/2 F₂(g) → F(surface) + 1/2 O₂(g) + 1/2 H₂(g)", "mean_from_the_starting_surface": {"r²SCAN+rVV10": -0.7, "RPBE": -0.81, "rev-vdW-DF2": -0.63, "HSE06": -0.7}, "methods_on_its_sign": "they agree"}], "the_modified_layer": {"about": "All in r²SCAN+rVV10, as means over each group. For the surface's own atoms, two numbers are the values before and after the modification. Bonds are judged by distance. A back bond joins two of the starting surface's atoms, other than H and terminal groups, and counts as broken once it's 25% longer or another atom has gone into it. ICOHP (more negative for a stronger covalent bond, and not a bond energy) and the bond order ICOBI come from our DFT code's own, still provisional projection, and compare only between bonds of the same elements. Bader's charges are left out where their basins are in doubt. Löwdin's depend on the projection, and show only trends.", "added_atoms": [{"atoms": "1 F, bonded to 1 Ga", "height_over_those_Å": 1.79, "Bader_charge_e": -0.78, "Löwdin_charge_e": -0.52, "F–Ga": {"length_Å": 1.805, "ICOHP_eV": -6.49, "ICOBI": 0.58}}], "lowest_and_highest_added_atom_over_the_starting_top_Å": [-0.63, -0.63], "mean_distance_to_the_nearest_like_added_atom_Å": {"F": 11.01}, "the_surface's_atoms": [{"atoms": "1 Ga, bonded to 1 F of the added atoms", "rise_Å": -0.08, "Bader_charge_e": [1.74, 1.78], "change_of_Löwdin_charge_e": 0.06, "back_bonds_an_atom": {"before": 3.0, "kept": 3.0}, "kept_back_bonds": {"to": "N", "length_Å": [1.949, 1.931], "ICOHP_eV": [-5.59, -5.79], "ICOBI": [0.649, 0.669]}}], "broken_back_bonds_in_the_cell": 0}, "levels_eV": {"about": "The edges are the highest filled and lowest empty levels on the mesh, from the vacuum over the top face. The whole slab's are often states of its untreated back, so the upper half's take only levels with a third or more of their weight above about the starting slab's middle, and can jump by 1 eV or more as a level crosses that share. They are a thin slab's, which may be surface states, and aren't the bulk's ionisation energy or electron affinity.", "edges": {"r²SCAN+rVV10": {"before": {"whole_slab": [-6.54, -3.9], "upper_half": [-6.54, -3.06]}, "after": {"whole_slab": [-6.7, -4.07], "upper_half": [-6.7, -3.22]}}, "HSE06": {"before": {"whole_slab": [-7.14, -3.73], "upper_half": [-7.14, -2.93]}, "after": {"whole_slab": [-7.31, -3.89], "upper_half": [-7.31, -3.1]}}}, "rise_of_the_vacuum_level_over_the_held_atoms'_potential": {"r²SCAN+rVV10": 0.16, "RPBE": 0.16, "rev-vdW-DF2": 0.16, "HSE06": 0.17}}, "other_structures": {"others_that_r²SCAN+rVV10_relaxed_to_within_0.01_to_0.2_eV_a_cell": 5}, "structure": {"about": "Relaxed in r²SCAN+rVV10, in Cartesian Å, and without its 81 deepest atoms.", "cell": [[11.006, 0.0, 0.0], [-5.503, 9.531, 0.0], [0.0, 0.0, 31.0]], "added": ["F -1.00 8.16 13.11"], "others": ["H 4.23 4.91 13.78", "H 6.76 3.26 13.68", "H 7.52 0.67 13.64", "H 6.90 5.82 13.61", "H 1.48 7.17 13.60", "H 9.65 2.34 13.58", "H 4.23 0.73 13.57", "H -3.41 8.61 13.54", "H 1.04 2.41 13.46", "H -1.75 5.60 13.44", "H 3.86 8.83 13.44", "H -0.08 5.65 13.41", "H 2.71 2.29 13.40", "H 5.54 8.80 13.38", "O 1.89 2.88 13.22", "O -0.91 5.10 13.22", "O 7.53 2.92 13.21", "O 1.44 6.28 13.21", "O 4.67 8.29 13.20", "O 2.18 9.35 13.20", "O 4.99 4.83 13.20", "O -3.96 9.34 13.20", "O 4.17 1.62 13.20", "O -3.34 6.25 13.18", "O -0.61 1.87 13.17", "Ga 4.62 4.78 11.41", "Ga 7.33 3.16 11.41", "Ga 1.80 6.36 11.41", "Ga 7.36 0.01 11.39", "Ga 4.56 1.59 11.39", "Ga -0.90 1.62 11.37", "Ga -3.68 9.50 11.37", "Ga -3.65 6.33 11.37", "Ga -0.91 7.97 11.32", "Ga -0.93 4.78 11.30", "Ga 1.84 3.15 11.30", "Ga 4.59 7.97 11.30", "N 3.65 6.37 10.79", "N 6.40 1.57 10.76", "N 0.92 4.74 10.76", "N 3.68 3.20 10.75", "N 0.93 7.96 10.73", "N 6.43 4.75 10.73", "N -1.84 3.19 10.73", "N 6.42 7.90 10.71", "N 0.93 1.56 10.71", "N 9.19 0.03 10.71", "N 3.64 0.01 10.70", "N -1.82 6.38 10.70"]}, "run_times": ["r²SCAN+rVV10 relaxation of the starting surface in our DFT code, with other functionals' single points (132 atoms): 542 s on 16 vCPUs (AMD EPYC).", "r²SCAN+rVV10 relaxations of a gas in our DFT code, with other functionals' single points, 5 runs (2 to 3 atoms): 29 to 1,851 s each on 8 vCPUs (AMD EPYC).", "r²SCAN+rVV10 relaxations with the treatment undone, in our DFT code (132 atoms): 662 s on 16 vCPUs (AMD EPYC).", "HSE06 single points in our DFT code, from r²SCAN+rVV10's states, 2 runs (131 to 132 atoms): 793 to 1,350 s each on 32 vCPUs (AMD EPYC, AMD EPYC 9755).", "basin hopping on the learned potentials PET-MAD-XS and PET-MAD-S (1.6), 2 runs (131 atoms): 1,759 to 1,901 s each on 16 vCPUs (AMD EPYC).", "r²SCAN+rVV10 relaxations of a coverage's candidates in our DFT code, with other functionals' single points (131 atoms): 1,550 s on 16 vCPUs (AMD EPYC).", "relaxations with a learned potential, and not DFT (131 atoms): 1 s on one shared H100.", "a look for atoms to remove, on the learned potential PET-MAD-S (1.6): 2 s on 16 vCPUs (Intel Xeon)."]}